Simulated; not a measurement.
{"formula": "C12H12CrO6", "space_group": "R3c", "property": "effective masses", "method": {"name": "r²SCAN+rVV10 without spin–orbit coupling or phonons, as the bare bands' conductivity masses, averaged over each edge's carriers at 300 K", "program": "The DFT code and BoltzTraP2 26.3.1"}, "notes": ["A carrier's mass is the harmonic mean over directions.", "The distance to the next band is the least at one k-point, among the states within 0.1 eV of the edge.", "A density-of-states mass gives the effective density of states at 300 K, and can lie under the conductivity mass where a band isn't parabolic.", "Values are capped at 50 mₑ. A heavier mass is only rough, and the interpolation's noise can make it far too light.", "Coordinates of k are in the reciprocal axes of the conventional cell.", "The remaining notes are on the crystal's structure and ground state.", "In a crystal of molecules, the gap in r²SCAN+rVV10 was typically 35 to 45% narrower than by G₀W₀ in our tests."], "caution": "Some of these results are doubtful; see the notes after them.", "values": {"electron_mass_mₑ": 11, "electron_masses_by_direction_mₑ": {"in the ab plane": 31, "along c": 4.6}, "electron_density_of_states_mass_mₑ": 17, "effective_density_of_conduction_states_at_300_K_per_cm3": 1.7e+21, "conduction_bottom_at": "zone-boundary point k = (0.5, 0.5, 0)", "distance_to_the_next_conduction_band_eV": 0.0, "hole_mass_mₑ": "over 50", "hole_masses_by_direction_mₑ": {"in the ab plane": "over 50", "along c": 30}, "hole_density_of_states_mass_mₑ": 25, "effective_density_of_valence_states_at_300_K_per_cm3": 3.1e+21, "valence_top_at": "Γ", "distance_to_the_next_valence_band_eV": 0.0}, "structure": {"cell": {"a": 12.534, "c": 13.065}, "sites": [["Cr", "6a", 0, 0, 0.0029], ["H", "18b", 0.0159, 0.389, 0.096], ["H", "18b", 0.0311, 0.3044, 0.2926], ["H", "18b", 0.1675, 0.4208, 0.3524], ["H", "18b", 0.2081, 0.4371, 0.0391], ["C", "18b", 0.006, 0.4306, 0.0259], ["C", "18b", 0.0475, 0.136, 0.0808], ["C", "18b", 0.0579, 0.1293, 0.8659], ["C", "18b", 0.1302, 0.0577, 0.369], ["O", "18b", 0.0792, 0.2255, 0.1285], ["O", "18b", 0.082, 0.5198, 0.5293]], "relaxed_in": "r²SCAN+rVV10", "starting_structure": "a measured one from the Crystallography Open Database"}, "ground_state": {"method": "r²SCAN+rVV10", "program": "dft", "energy_above_hull_meV_per_atom": 336, "magnetic_order": "none"}, "notes_on_the_results": {"notes": ["Holes, whose edge lies at Γ: 95 mₑ in the ab plane and 29.9 along c, with a harmonic mean of 55. Their density-of-states mass, with all bands and valleys, is 24.6 mₑ. Two bands meet at the edge, to within 5 meV.", "HSE06 puts the conduction bottom at Γ, so the electrons' masses may differ from these."], "on_the_method": {"known_error": "We have no test on crystals of molecules or on bands as narrow as its electrons' and holes', whose masses depend strongly on the functional, and whose real carriers often hop as small polarons."}}, "run_times": {"this_property": ["r²SCAN+rVV10 single point with band energies, 5 runs (62 atoms, 3×3×3 k-mesh): from 15 s (bands at 6 k-points) to 3.1 min (bands at 320 k-points) on 16 vCPUs (Intel Xeon), summing to 8.0 min.", "BoltzTraP2, band interpolation and Boltzmann transport (62 atoms, 14 bands, 82 irreducible k-points): 4 s on 4 vCPUs (Intel Xeon).", "Together these used 2.1 vCPU-hours."]}}